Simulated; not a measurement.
{"subject": "Diffusion of one Nb adatom on Ir(100)", "series": ["Adatoms on Ir(100), in which the adatom changes", "Nb adatoms on metals' fcc (100) faces, in which the substrate's metal changes"], "substrate": "The cell has Ir₈₀ and one adatom, in 10.84 × 10.84 Å at 90°, and is 23.2 Å high. It was cut from the fcc crystal (a = 3.834 Å in r²SCAN+rVV10), with close-packed rows along x, and its lowest 32 atoms are held. The clean slab was relaxed in each semilocal method, also from one random shake, which found nothing lower by over 0.02 eV. No other reconstruction was tried, whatever the real face does.", "method": {"r²SCAN+rVV10": "Plane-wave PAW in the DFT code, with a cutoff of 570 eV (the middle of a smooth one), 3 × 3 k-points centred on Γ, Gaussian smearing of 0.15 eV extrapolated to zero, and a dipole correction. Sites and saddles were run without spin, unless a test of each found a lower magnetic state. Each site and saddle is converged to 0.03 eV/Å on DFT's own forces, and each saddle's DFT curvature along its path is negative or nearly zero, unless a doubt says otherwise. Forces had an SCF tolerance of 1e-6 eV an atom, which is looser than the default. Each energy had the default, and the program's search for lower electronic states.", "PBEsol": "Converged in the same way at its own lattice constant (-0.1%), with a cutoff of 420 eV. Its points began at r²SCAN+rVV10's, and it had no search of its own for other sites or paths.", "RPBE": "Converged in the same way at its own lattice constant (+1.4%), with a cutoff of 420 eV. Its points began at r²SCAN+rVV10's, and it had no search of its own for other sites or paths.", "search": "The learned potential PET-MAD-S v1.6.0 and then PET-OMAD-S v1.0.0, corrected to this case's 23 r²SCAN+rVV10 points, proposed the structures. From 5 unlike places it found 1 site and traced 1 path between sites, and 2 exchanges with one surface atom, of which DFT followed the lowest if it came within about 0.6 eV of the hops. Every energy here is DFT's, but which sites a saddle joins, and the stability of each point in other directions, rest on that corrected potential.", "left_out": "The energies have no zero-point or thermal part, and no spin–orbit coupling. The cell is neutral, and the surface has no defects but those named."}, "known_errors": ["Against 87 measured barriers on flat faces, mostly of metals, r²SCAN+rVV10's median error is 26% (0.08 eV), more often too high than too low, which misses our mark of 20%. Between cases that share an adatom or a substrate and differ by over 0.1 eV, it has the right order in 169 of 186 pairs, with a mean error of 47% of the mean difference. The measurements have errors too, and those of different laboratories sometimes differ severalfold. On the 67 that all three have, the median errors are 25% in r²SCAN+rVV10, 26% in PBEsol and 19% in RPBE.", "Against 26 measured adsorption energies of metal atoms, nearly all on metals, r²SCAN+rVV10's median error is 26% (0.53 eV; always guessing the measured median gives 15%), and it binds too strongly in 21. That misses our mark of 10%.", "A harder search from other starts, begun on another potential, was made for 24 random cases of this sort. It changed none of 31 barriers by over 0.03 eV, and 2 more had a value in only one of the searches. Rearranged structures are only met by chance, and it met one over 0.1 eV below the usual search's lowest in 1 of those cases. In one its lowest site was 1.6 eV (20%) higher.", "In 15 random cases on flat metals, two more layers with a finer k-mesh and more vacuum changed barriers by a mean of 0.01 eV (2% of their mean size) and at most 0.03 eV, and adsorption energies by a mean of 0.04 eV (1% or less of their mean size) and at most 0.14 eV. In 1 case the larger cell gave no barrier. In one more the two cells' lowest sites were unlike structures, 2.8 eV apart.", "In 11 random cases on flat metals, a wider cell changed barriers by a mean of 0.01 eV (3% of their mean size) and at most 0.07 eV, and adsorption energies by a mean of 0.04 eV (1% of their mean size) and at most 0.11 eV. In one more the two cells' lowest sites were unlike structures, 1.1 eV apart."], "meanings": "An adsorption energy is from the clean slab and the free atom, and is negative where the atom binds. A barrier for hopping is the highest saddle on the lowest route that was found from the adatom's lowest site to a copy of it, less that site's energy. A structure counts as rearranged, and not as a site, if an atom of the slab has left its place, or if the adatom lies over 2 Å below where it would touch the slab from above (by covalent radii). In an exchange the adatom takes a surface atom's place, and that atom becomes the adatom. Its barrier also counts from the lowest site.", "energies_eV": {"barrier for hopping, in the easiest direction": {"r²SCAN+rVV10": 1.281, "PBEsol": 1.29, "RPBE": 1.186}, "barrier for exchange with a surface atom": {"r²SCAN+rVV10": 1.305, "PBEsol": 1.427, "RPBE": 1.135}, "adsorption energy": {"r²SCAN+rVV10": -8.176, "PBEsol": -8.828, "RPBE": -7.515}}, "agreement_between_methods": ["The barrier for hopping spans 0.104 eV among these 3 methods, or 8% of their mean size.", "The adsorption energy spans 1.313 eV among these 3 methods, or 16% of their mean size.", "Of the easiest hop and exchange, the easiest hop is lower in r²SCAN+rVV10 and PBEsol, while exchange is lower in RPBE.", "They agree on the sign of each energy that more than one of them gives."], "rates_per_second": {"about": "At 25, 100, 250 and 400 °C, for crossing one copy of that saddle from the site that its barrier counts from, by transition-state theory with no tunnelling or recrossing. Every method takes r²SCAN+rVV10's prefactors, which treat the adatom alone, on a held slab, as a quantum harmonic oscillator. The prefactors haven't been checked against measurements, and an error of 0.1 eV in a barrier changes a rate 49-fold at 25 °C and 5.6-fold at 400 °C.", "hopping, in the easiest direction": {"prefactor": "2.6e12, 2.6e12, 2.6e12, 2.6e12 (from vibrations of 3.9, 3.9 and 7.3 THz at the site, and 5.3 and 8.1 THz across the saddle)", "r²SCAN+rVV10": "5.8e-10, 1.3e-5, 1.2e0, 6.8e2", "PBEsol": "4.1e-10, 9.9e-6, 9.9e-1, 5.8e2", "RPBE": "2.3e-8, 2.5e-4, 9.9e0, 3.5e3", "fastest_over_slowest": "57, 25, 10, 6"}, "exchange with a surface atom": {"prefactor": "2.6e12, 2.6e12, 2.6e12, 2.6e12 (assumed to be that for hopping in the easiest direction, so these rates may be tenfold off or more)", "r²SCAN+rVV10": "2.3e-10, 6.2e-6, 7.1e-1, 4.5e2", "PBEsol": "2.0e-12, 1.4e-7, 4.7e-2, 5.5e1", "RPBE": "1.7e-7, 1.2e-3, 3.1e1, 8.4e3", "fastest_over_slowest": "8.6e4, 8.8e3, 6.5e2, 1.5e2"}}, "routes_in_r²SCAN+rVV10": {"barrier for hopping, in the easiest direction": "Routes of this height span the whole plane. On the corrected potential one of them has 1 move, of 2.7 Å, and advances by (0.0, -2.7) Å.", "barrier for exchange with a surface atom": "On the corrected potential the Ir atom that is pushed out ends 3.8 Å from where the adatom was."}, "sites_and_saddles_in_r²SCAN+rVV10": {"lowest site": {"place": "a fourfold hollow", "nearest_neighbours_A": "4 Ir at 2.50", "height_over_the_clean_slab's_outermost_atom_A": 1.67, "most_displaced_atom_of_the_slab": "Ir, by 0.10 Å", "adatom's_Bader_charge_e": 1.27, "adatom's_Hirshfeld_moment_muB": 0.0, "change_in_the_work_function_eV": -1.02, "atoms_around_the_adatom_A": "Nb 0.00 0.00 0.00; Ir -1.37 -1.37 -1.58; Ir -1.37 1.37 -1.58; Ir 1.38 -1.37 -1.58; Ir 1.38 1.37 -1.58; Ir 0.00 0.00 -3.46"}, "saddle of the hop": {"energy_over_the_lowest_site_eV": 1.281, "place": "a bridge", "nearest_neighbours_A": "2 Ir at 2.29", "height_over_the_clean_slab's_outermost_atom_A": 1.82, "most_displaced_atom_of_the_slab": "Ir, by 0.15 Å", "adatom's_Bader_charge_e": 1.17, "adatom's_Hirshfeld_moment_muB": 0.0, "change_in_the_work_function_eV": -1.04, "adatom's_rough_share_of_the_motion_along_the_path": 0.96, "atoms_around_the_adatom_A": "Nb 0.00 0.00 0.00; Ir 1.49 0.00 -1.74; Ir -1.49 0.00 -1.74; Ir -1.36 -2.70 -1.79; Ir 1.36 -2.70 -1.79; Ir -1.36 2.70 -1.79; Ir 1.36 2.70 -1.79; Ir 0.00 -1.35 -3.61; Ir 0.00 1.35 -3.61"}, "saddle of the exchange": {"energy_over_the_lowest_site_eV": 1.305, "nearest_neighbours_A": "1 Ir at 2.43, 2 Ir at 2.44, 1 Ir at 2.80", "height_over_the_clean_slab's_outermost_atom_A": 1.54, "most_displaced_atom_of_the_slab": "Ir, by 1.41 Å, with its neighbours 1 Nb at 2.43, 2 Ir at 2.44 Å", "adatom's_Bader_charge_e": 1.3, "adatom's_Hirshfeld_moment_muB": 0.0, "change_in_the_work_function_eV": -0.68, "adatom's_rough_share_of_the_motion_along_the_path": 0.19, "atoms_around_the_adatom_A": "Nb 0.00 0.00 0.00; Ir -1.69 -1.69 -0.45; Ir -1.07 1.61 -1.48; Ir 1.61 -1.07 -1.48; Ir 1.67 1.66 -1.52; Ir 0.29 0.29 -3.33; Ir -2.41 0.30 -3.34; Ir 0.30 -2.41 -3.34"}, "end of the exchange": {"nearest_neighbours_A": "1 Ir at 2.47, 2 Ir at 2.69, 1 Ir at 2.76, 2 Ir at 2.77, 3 Ir at 2.82", "height_over_the_clean_slab's_outermost_atom_A": 0.25, "most_displaced_atom_of_the_slab": "Ir, by 2.57 Å, with its neighbours 1 Nb at 2.47, 2 Ir at 2.57, 1 Ir at 2.60 Å", "place": "in the place of the atom that it pushed out", "adatom's_Bader_charge_e": 1.57, "adatom's_Hirshfeld_moment_muB": 0.0, "change_in_the_work_function_eV": -0.45, "atoms_around_the_adatom_A": "Nb 0.00 0.00 0.00; Ir -1.39 -1.39 1.48; Ir -0.05 2.68 -0.26; Ir 2.68 -0.05 -0.26; Ir 1.30 1.30 -2.06; Ir -1.39 1.29 -2.02; Ir 1.29 -1.39 -2.02; Ir -2.82 -0.06 -0.19; Ir -1.38 -1.38 -2.04; Ir -0.06 -2.82 -0.19; Ir 2.65 2.65 -0.26; Ir -2.76 2.66 -0.25; Ir 2.66 -2.76 -0.25; Ir -2.77 -2.77 -0.23; Ir -0.05 -0.05 -3.99"}}, "clean_surface": {"work_function_eV": {"r²SCAN+rVV10": 5.73, "PBEsol": 5.68, "RPBE": 5.4}, "top_layer's_d_band_centre_from_the_Fermi_level_eV": {"r²SCAN+rVV10": {"Ir": -2.19}}}, "free_atom": {"moment_muB": {"r²SCAN+rVV10": 5.0, "PBEsol": 5.0, "RPBE": 5.0}, "has_fractional_occupations_in": ["PBEsol"]}, "run_times": ["r²SCAN+rVV10 relaxation of a bulk metal in the DFT code (1 atoms): 12 s on 8 vCPUs (AMD EPYC).", "r²SCAN+rVV10 relaxation of a clean slab (80 atoms): 676 s on 16 vCPUs (AMD EPYC).", "search for sites and paths on the learned potential PET-MAD-S v1.6.0 (81 atoms): 104 s on 8 vCPUs (Intel Xeon).", "r²SCAN+rVV10 single points that steer the search in the DFT code, 3 runs (81 atoms): 13 to 27 s each on one H100.", "search for sites and paths on the learned potential PET-OMAD-S v1.0.0, corrected to the DFT points so far, 2 runs (81 atoms): 107 to 124 s each on 8 vCPUs (AMD EPYC, Intel Xeon).", "r²SCAN+rVV10 points that settle a minimum, and its search for lower states, in the DFT code, 2 runs (81 atoms): 72 to 75 s each on one H100.", "r²SCAN+rVV10 points that settle a saddle, and its search for lower states, in the DFT code, 2 runs (81 atoms): 60 to 71 s each on one H100.", "r²SCAN+rVV10 single point of a clean slab, with the search for lower states, in the DFT code (80 atoms): 773 s on 16 vCPUs (AMD EPYC).", "r²SCAN+rVV10 states of a free atom in the DFT code (1 atoms): 95 s on 8 vCPUs (AMD EPYC).", "r²SCAN+rVV10 single points for the adatom's vibrations in the DFT code, 2 runs (81 atoms): 35 to 49 s each on one H100.", "PBEsol relaxation of a bulk metal in the DFT code (1 atoms): 8 s on 8 vCPUs (AMD EPYC).", "PBEsol relaxation of a clean slab, 2 runs (80 atoms): 42 to 250 s each on 16 vCPUs (AMD EPYC).", "PBEsol single point of a clean slab, with the search for lower states, in the DFT code (80 atoms): 277 s on 16 vCPUs (AMD EPYC).", "PBEsol states of a free atom in the DFT code (1 atoms): 28 s on 8 vCPUs (AMD EPYC).", "PBEsol points that settle a minimum, and its search for lower states, in the DFT code (81 atoms): 38 s on one H100.", "PBEsol points that settle a saddle, and its search for lower states, in the DFT code, 2 runs (81 atoms): 36 s each on one H100.", "RPBE relaxation of a bulk metal in the DFT code (1 atoms): 9 s on 8 vCPUs (AMD EPYC).", "RPBE relaxation of a clean slab, 2 runs (80 atoms): 30 to 284 s each on 16 vCPUs (AMD EPYC).", "RPBE single point of a clean slab, with the search for lower states, in the DFT code (80 atoms): 300 s on 16 vCPUs (AMD EPYC).", "RPBE states of a free atom in the DFT code (1 atoms): 17 s on 8 vCPUs (AMD EPYC).", "RPBE points that settle a minimum, and its search for lower states, in the DFT code (81 atoms): 32 s on one H100.", "RPBE points that settle a saddle, and its search for lower states, in the DFT code, 2 runs (81 atoms): 36 to 37 s each on one H100."]}